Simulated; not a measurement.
{"material": "GaN with Sc on 25% of the cation sites, with the dopants in quasi-random arrangement 2, stress-free", "series": ["GaN with 12 Sc on cation sites, in a cell of 48 formula units, stress-free: the dopants' arrangement changes", "GaN with n Sc on cation sites, in a cell of 48 formula units, with the dopants in quasi-random arrangement 2, stress-free: the number n changes"], "method": "Plane-wave PAW DFT in our DFT code, with static nuclei, in a neutral periodic cell of 48 formula units, Ga36Sc12N48. Structures were searched with the learned potential PET-MAD, which also proposed the steps, and relaxed on r²SCAN+rVV10's forces at the k-point (¼, ¼, ¼). Values in r²SCAN, PBEsol and LDA are each relaxed again in that functional, on its own lattice, and HSE06's are single points on the r²SCAN+rVV10 structures. Energies, gaps and charges are taken on four k-points that include Γ, after a search for lower electronic states, which also tries spin in the main method, and in the others if the gap is narrow. A gap is between the last filled and the first empty level there, a defect's included. The smooth cutoff is centred at 570 eV, or 510 eV in HSE06. The cell's size and c/a are free, and it keeps its hexagonal shape. The cations are in one fixed quasi-random arrangement. Coordinations are Hoppe's effective ones, with their weighted bond lengths. The dopants' and vacancies' sites aren't searched again in the reversed state, so it can differ in energy. Uniform reversal is a climbing elastic band on which the columns of atoms along c are held in step. The atoms are otherwise free. A barrier is its top over the starting state. That top wasn't tested for a second unstable direction, so a lower way may lie beside it. The polarisation is half the charge that a reversal moves along c, by Berry phases. Those phases, and the images' and the reversed state's energies, are at (¼, ¼, ¼). The steepest slope is the field along c at which the band's own path would run downhill throughout. Nothing is relaxed in a field, so it only estimates the intrinsic coercive field. Real films switch by nuclei and moving walls, at lower fields. The free path holds no atoms, and its barrier depends on the cell's size. It was searched with PET-MAD, on which its way between the saddles rests. The other methods have only the saddle that is highest in the main one.", "known_errors": ["The checks against measurements give mean differences, for r²SCAN+rVV10 unless another method is named. Our marks were set beforehand. A value's is in brackets, and changes between compositions or stresses have to be within 50% of their size, with 80% going the right way.", "The polarisation, against the remanent one of AlScN, AlBN, AlYN, AlGdN, GaScN and ZnMgO films: 7% off on 15 values (mark 10%); the changes are 37% off; 6 of 6 go the right way. This met our marks.", "The steepest slope of a uniform reversal's energy against its polarisation, in stress-free cells, against alloy films' coercive fields: 4.0 times as large on 9 values (mark 50%). This missed our marks. In clamped AlScN it's 6 times. Films switch by nuclei and moving walls.", "That slope's relative changes, against those of coercive fields: the changes are 39% off; 12 of 14 go the right way. This met our marks.", "Barriers have no measured values. Other dopants weren't checked, nor the effects of vacancies.", "VASP's r²SCAN+rVV10 differs by 1% on 6 barriers (of 228 meV per formula unit on average).", "In undoped crystals, on 24 barriers (of 409 meV per formula unit on average), the differences from the RPA are 3% for r²SCAN+rVV10, 4% for r²SCAN, 8% for PBEsol, 4% for LDA and 2% for HSE06.", "The free path is searched twice, the second time harder, and the lower sound one is kept. ", "Our DFT code warns that the Berry phases' mesh is coarse, but 2×2×4 k-points changed 7 polarisations by 0.2% at most.", "Another quasi-random arrangement of the dopants changed 12 uniform barriers by 4% on average, and 19 meV per formula unit at most."], "starting_state": {"r²SCAN+rVV10": {"a_A": 3.267, "c_A": 5.192, "c_over_a": 1.589, "mean_u": 0.3834, "least_and_most_buckling_of_a_column_A": [0.47, 0.65], "volume_per_cation_site_A3": 24.0, "by_element": {"Ga": {"coordination": 4.0, "bond_A": 1.955, "bader_charge_e": 1.65}, "Sc": {"coordination": 4.0, "bond_A": 2.074, "bader_charge_e": 1.9}, "N": {"coordination": 3.9, "bond_A": 1.978, "bader_charge_e": -1.71}}}, "gap_eV": {"r²SCAN+rVV10": 2.82, "HSE06": 3.65}}, "uniform_reversal": {"by the layered hexagonal structure": {"motion": "Each buckled layer flattens, and buckles the other way.", "barrier_meV_per_formula_unit": {"r²SCAN+rVV10": 265.8, "r²SCAN": 276.5, "PBEsol": 246.1, "LDA": 249.9, "HSE06": 274.0}, "polarisation_uC_per_cm2": {"r²SCAN+rVV10": 121.3, "r²SCAN": 121.1, "PBEsol": 121.5, "LDA": 123.7}, "steepest_slope_as_a_field_there_and_back_MV_per_cm": {"r²SCAN+rVV10": [25.5, 25.5], "r²SCAN": [26.6, 26.7], "PBEsol": [23.7, 23.7], "LDA": [24.3, 24.3]}, "reversed_state's_energy_meV_per_formula_unit": {"r²SCAN+rVV10": -0.1, "r²SCAN": -0.1, "PBEsol": 0.0, "LDA": 0.0}, "r²SCAN+rVV10": {"anions'_mean_travel_against_the_cations_A": 1.211, "effective_charge_of_an_anion_over_that_travel_e": -3.0, "images": {"charge_switched_uC_per_cm2": [0.0, 6.6, 16.4, 30.5, 52.0, 83.0, 121.3, 160.1, 191.0, 212.3, 226.3, 236.0, 242.6], "energy_meV_per_formula_unit": [0.0, 11.6, 45.9, 99.5, 167.8, 235.2, 265.6, 234.7, 166.9, 99.0, 45.6, 11.5, -0.1], "largest_force_left_eV_per_A": 0.04}}, "top": {"r²SCAN+rVV10": {"a_A": 3.416, "c_A": 4.564, "c_over_a": 1.336, "mean_u": 0.5, "least_and_most_buckling_of_a_column_A": [0.0, 0.0], "volume_per_cation_site_A3": 23.07, "by_element": {"Ga": {"coordination": 3.9, "bond_A": 1.985, "bader_charge_e": 1.68}, "Sc": {"coordination": 4.6, "bond_A": 2.12, "bader_charge_e": 1.9}, "N": {"coordination": 4.1, "bond_A": 2.016, "bader_charge_e": -1.74}}}, "gap_eV": {"r²SCAN+rVV10": 2.06, "HSE06": 2.83}}}}, "lowest_free_path_found": {"search": "PET-MAD relaxed 10 paths, towards 1 reversed state. The one that was kept, by its r²SCAN+rVV10 top, began as the route by the layered hexagonal structure, taken by single columns. It has 18 high summits in PET-MAD, of which r²SCAN+rVV10 refined 3.", "barrier_meV_per_formula_unit": {"r²SCAN+rVV10": 93.9, "r²SCAN": 89.3, "PBEsol": 87.6, "LDA": 92.9, "HSE06": 86.4}, "r²SCAN+rVV10": {"barrier_eV_per_cell": 4.51, "barrier_over_the_lowest_uniform_one": 0.35, "columns_at_the_top": {"under a fifth of the way": 9, "on their way": 1, "over four fifths of the way": 14}}, "top": {"r²SCAN+rVV10": {"a_A": 3.285, "c_A": 5.232, "c_over_a": 1.593, "mean_u": 0.5212, "least_and_most_buckling_of_a_column_A": [-0.68, 0.67], "volume_per_cation_site_A3": 24.45, "by_element": {"Ga": {"coordination": 3.9, "bond_A": 1.95, "bader_charge_e": 1.65}, "Sc": {"coordination": 4.0, "bond_A": 2.075, "bader_charge_e": 1.9}, "N": {"coordination": 3.8, "bond_A": 1.974, "bader_charge_e": -1.71}}}, "gap_eV": {"r²SCAN+rVV10": 2.45, "HSE06": 3.27}}}, "changes": {"from": "GaN with Sc on 25% of the cation sites, stress-free", "the barrier to uniform reversal by the layered hexagonal structure, in meV per formula unit": {"r²SCAN+rVV10": -2.4, "r²SCAN": -2.3, "PBEsol": -2.2, "LDA": -2.2, "HSE06": -2.1, "methods_agree_on_the_sign": "yes"}, "the barrier on the lowest free path found, in meV per formula unit": {"r²SCAN+rVV10": -1.5, "r²SCAN": -1.4, "PBEsol": -1.1, "LDA": -1.5, "HSE06": -1.7, "methods_agree_on_the_sign": "too close to tell"}, "the polarisation that reverses by the layered hexagonal structure, in μC/cm²": {"r²SCAN+rVV10": -0.1, "r²SCAN": 0.0, "PBEsol": 0.0, "LDA": 0.0, "methods_agree_on_the_sign": "too close to tell"}}, "r²SCAN+rVV10_structure_at_the_top_by_the_layered_hexagonal_structure": {"cell_A": [[10.249, 0.0, 0.0], [0.0, 11.834, 0.0], [0.0, 0.0, 9.128]], "fractional_positions": {"Ga": "0.9967 0.0013 0.9729; 0.1580 0.2477 0.9729; 0.0024 0.1685 0.2245; 0.1629 0.4171 0.2188; 0.9994 0.0004 0.4679; 0.1648 0.2548 0.4686; 0.0055 0.1661 0.7166; 0.1634 0.4157 0.7224; 0.1579 0.7562 0.9719; 0.0001 0.6638 0.2205; 0.1652 0.9170 0.2236; 0.9990 0.5000 0.4714; 0.1596 0.7476 0.4693; 0.0056 0.6683 0.7211; 0.1636 0.9177 0.7173; 0.3305 0.1681 0.2197; 0.4978 0.2539 0.4717; 0.3261 0.1714 0.7222; 0.4960 0.4172 0.7219; 0.3247 0.6698 0.2201; 0.5008 0.9189 0.2216; 0.3256 0.5001 0.4710; 0.3287 0.6680 0.7205; 0.6740 0.0000 0.9666; 0.8351 0.2442 0.9728; 0.6647 0.1661 0.2223; 0.8366 0.4134 0.2233; 0.6708 0.0015 0.4734; 0.8369 0.2489 0.4684; 0.8381 0.4115 0.7191; 0.6721 0.4951 0.9716; 0.8379 0.7524 0.9697; 0.6754 0.6625 0.2224; 0.6726 0.4953 0.4728; 0.8385 0.7483 0.4717; 0.8449 0.9166 0.7174", "Sc": "0.9936 0.4994 0.9702; 0.3275 0.0003 0.9711; 0.4986 0.2506 0.9716; 0.5003 0.4208 0.2271; 0.3295 0.0045 0.4699; 0.3264 0.5033 0.9691; 0.5026 0.7471 0.9750; 0.4999 0.7445 0.4671; 0.5059 0.9174 0.7196; 0.6729 0.1692 0.7160; 0.8343 0.9168 0.2235; 0.6770 0.6591 0.7203", "N": "0.0085 0.0058 0.2226; 0.1657 0.2534 0.2246; 0.0022 0.1659 0.4670; 0.1624 0.4181 0.4747; 0.0035 0.0031 0.7183; 0.1645 0.2517 0.7168; 0.9976 0.1642 0.9740; 0.1606 0.4068 0.9668; 0.9997 0.4981 0.2206; 0.1616 0.7530 0.2243; 0.9990 0.6630 0.4687; 0.1573 0.9116 0.4712; 0.9986 0.5026 0.7209; 0.1673 0.7520 0.7171; 0.9994 0.6743 0.9729; 0.1537 0.9162 0.9697; 0.3328 0.9982 0.2214; 0.4993 0.2453 0.2191; 0.3317 0.1788 0.4656; 0.4978 0.4204 0.4716; 0.3263 0.0062 0.7199; 0.4892 0.2533 0.7238; 0.3197 0.1714 0.9762; 0.5054 0.4252 0.9767; 0.3216 0.5052 0.2197; 0.5032 0.7485 0.2212; 0.3212 0.6626 0.4669; 0.5071 0.9199 0.4761; 0.3297 0.5014 0.7207; 0.4968 0.7413 0.7208; 0.3189 0.6773 0.9741; 0.5106 0.9209 0.9653; 0.6594 0.0039 0.2247; 0.8327 0.2475 0.2254; 0.6657 0.1703 0.4711; 0.8375 0.4134 0.4702; 0.6844 0.9966 0.7158; 0.8483 0.2511 0.7161; 0.6746 0.1617 0.9677; 0.8263 0.4053 0.9722; 0.6783 0.5010 0.2263; 0.8360 0.7429 0.2232; 0.6775 0.6601 0.4746; 0.8354 0.9160 0.4687; 0.6688 0.4838 0.7176; 0.8482 0.7550 0.7182; 0.6812 0.6594 0.9680; 0.8348 0.9165 0.9724"}}, "run_times": ["one route's r²SCAN+rVV10 relaxations and elastic bands in our DFT code, with starts and steps from PET-MAD (96 atoms): 506 s on 8 vCPUs (AMD EPYC).", "a search for paths with PET-MAD, and its r²SCAN+rVV10 saddles in our DFT code, 2 runs (96 atoms): 2,934 to 4,205 s each on 16 vCPUs (AMD EPYC, Intel Xeon).", "r²SCAN+rVV10 single points in our DFT code, with a search for lower electronic states and Bader charges (96 atoms): 1,496 s on 8 vCPUs (Intel Xeon).", "the phases, bands and saddle relaxed again in r²SCAN, in our DFT code, with steps from PET-MAD (96 atoms): 1,043 s on 8 vCPUs (Intel Xeon).", "r²SCAN single points in our DFT code, with a search for lower electronic states (96 atoms): 855 s on 8 vCPUs (Intel Xeon).", "the phases, bands and saddle relaxed again in PBEsol, in our DFT code, with steps from PET-MAD (96 atoms): 440 s on 8 vCPUs (AMD EPYC).", "PBEsol single points in our DFT code, with a search for lower electronic states (96 atoms): 573 s on 8 vCPUs (Intel Xeon).", "the phases, bands and saddle relaxed again in LDA, in our DFT code, with steps from PET-MAD (96 atoms): 474 s on 8 vCPUs (AMD EPYC).", "LDA single points in our DFT code, with a search for lower electronic states (96 atoms): 167 s on 8 vCPUs (Intel Xeon).", "HSE06 single points in our DFT code, with a search for lower electronic states (96 atoms): 1,659 s on 16 vCPUs (Intel Xeon).", "r²SCAN+rVV10 single points in our DFT code, with a search for lower electronic states and Berry phases (96 atoms): 252 s on 16 vCPUs (AMD EPYC).", "r²SCAN single points in our DFT code, with a search for lower electronic states and Berry phases (96 atoms): 1,159 s on 8 vCPUs (Intel Xeon).", "PBEsol single points in our DFT code, with a search for lower electronic states and Berry phases (96 atoms): 505 s on 8 vCPUs (Intel Xeon).", "LDA single points in our DFT code, with a search for lower electronic states and Berry phases (96 atoms): 295 s on 8 vCPUs (Intel Xeon)."]}